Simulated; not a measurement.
{"formula": "Zn5Ga8Al", "space_group": "I-4", "property": "relaxed structure and formation energy", "method": {"name": "r²SCAN", "program": "dft", "known_error": "On alloys and other crystals with few anions or none in our tests, it missed measured formation enthalpies by 0.05 eV per atom and volumes by 1.5% on average. Its competing phases and elements may have used any of our builds. Put on one zero, their energies agreed within 0.13 meV per atom in nine of ten, but about one magnetic run in fifty ended in another state."}, "notes": ["The hull is built from a list of measured and predicted phases of these elements, in the same method. Most of those were relaxed by a learned potential and then loosely by DFT, which in a few left the potential's cell as it was.", "The states at the Fermi level are averaged over about 0.1 eV.", "A label such as Zn1 counts that element's sites, in the structure's order.", "The formation energy is relative to hcp Zn, α-Ga and fcc Al.", "Our list of phases has no other structure of this formula, so none was compared."], "caution": "Some of these results are doubtful; see the notes after them.", "structure": {"cell": {"a": 8.369, "c": 6.905}, "sites": [["Zn", "2a", 0, 0, 0], ["Zn", "8g", 0.1532, 0.1043, 0.6072], ["Ga", "8g", 0.0526, 0.3326, 0.906], ["Ga", "8g", 0.1653, 0.1836, 0.2396], ["Al", "2c", 0, 0.5, 0.25]], "relaxed_in": "r²SCAN", "before_relaxation": {"source": "a calculated one from the Alexandria database", "space_group": "I-4", "cell": {"a": 8.344, "c": 7.212}, "sites": [["Zn", "2a", 0, 0, 0], ["Zn", "8g", 0.1194, 0.1397, 0.6121], ["Ga", "8g", 0.0416, 0.3347, 0.9114], ["Ga", "8g", 0.1462, 0.1998, 0.2486], ["Al", "2c", 0, 0.5, 0.25]]}}, "values": {"formation_energy_eV_per_atom": 0.089, "energy_above_hull_meV_per_atom": 89, "cohesive_energy_eV_per_atom": 2.32, "band_gap_eV": 0.0, "states_at_fermi_level_per_eV_per_atom": 0.28, "unenhanced_sommerfeld_coefficient_mJ_per_K2_per_mol_of_atoms": 0.66, "density_g_per_cm3": 6.26, "volume_Å3_per_atom": 17.27, "magnetic_order": "none", "dimensions_of_bonding": 3, "is_polar": false, "nearest_neighbours_Å": {"Zn–Ga": 2.5, "Ga–Ga": 2.62, "Ga–Al": 2.79}, "neighbours": {"Zn1": "8 Ga (4 at 2.65 and 4 at 2.89 Å) and 4 Zn at 3.12 Å", "Zn2": "6 Ga at 2.50 to 3.05 Å, 4 Zn (2 at 2.65, 1 at 3.10 and 1 at 3.12 Å) and 1 Al at 3.19 Å", "Ga1": "6 Ga at 2.62 to 2.99 Å, 1 Al at 2.79 Å and 3 Zn (1 at 2.88, 1 at 2.89 and 1 at 2.93 Å)", "Ga2": "5 Zn (4 at 2.50 to 2.65 and 1 at 3.05 Å), 3 Ga (1 at 2.62, 1 at 2.63 and 1 at 2.78 Å) and 1 Al at 2.99 Å", "Al": "8 Ga (4 at 2.79 and 4 at 2.99 Å) and 4 Zn at 3.19 Å"}, "lowest_mixture_of_other_formulas": [{"formula": "Ga", "share_of_atoms": 0.571}, {"formula": "Zn", "share_of_atoms": 0.357}, {"formula": "Al", "share_of_atoms": 0.071}], "energy_above_that_mixture_meV_per_atom": 89}, "notes_on_the_results": {"notes": ["DFT reaches this structure both by itself and after a learned potential has taken the relaxation's first steps. No distortion of lower symmetry was looked for, except any that an order of spins or orbitals brings, so the crystal may be unstable against one.", "The crystal's relaxation moved far from the starting structure.", "No lower state came from starting with parallel spins."]}, "run_times": {"relaxation_and_ground_state": ["The learned potential PET-MAD, first guess at the structure, which DFT may not use (14 atoms): 12 s on 4 vCPUs (Intel Xeon).", "r²SCAN single point, 5 runs (14 atoms): from 17 s (5×5×5 k-mesh, light settings) to 36 s (5×5×5 k-mesh, spin-polarised, light settings) on 4 vCPUs (Intel Xeon), summing to 2.0 min.", "r²SCAN single point (14 atoms, 360 k-points): 18 s on 16 vCPUs (Intel Xeon).", "r²SCAN relaxation, 3 runs (14 atoms): from 12 s (4×4×4 k-mesh, 6 steps) to 29 s (360 k-points, 4 steps) on 16 vCPUs (Intel Xeon), summing to 59 s.", "r²SCAN single point with band energies (14 atoms, 192 k-points, bands at 125 k-points): 13 s on 16 vCPUs (AMD EPYC).", "Together these used 33 vCPU-minutes."]}}